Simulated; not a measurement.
{"material": "amorphous Al₅₉Hf₄₁ oxynitride with 26% N", "family": "amorphous high-κ oxides", "design": {"base": "Al", "second": "Hf", "second_percent": 41, "third": null, "third_percent": 0, "fourth": null, "fourth_percent": 0, "nitrogen": 26}, "nominal_atomic_percent": {"Al": 23.52, "Hf": 16.34, "N": 15.64, "O": 44.5}, "method": "The learned potential PET-MAD-S 1.6 cooled 6 melts of about 101 atoms (starting temperature 4000 to 4300 K) at 88 to 95 K/ps, with its pressure corrected to DFT's, to 45% of their starting temperature, and then to 300 K in a few ps. r²SCAN+rVV10 then relaxed each glass's atoms and volume at 0 K. Springs kept the hot anions from pairing. So fast a quench leaves more disorder than a real glass has, and the composition may really crystallise or unmix. VASP then calculated the cells in r²SCAN+rVV10 at one k-point, without spin. A cell counts as relaxed if no force is over 0.15 eV/Å. A learned potential proposes how the ions follow a strain or a field, and directions in which it slides are pinned. That can leave one cell's modulus a fifth too high. The moduli are Voigt's averages, an upper bound. Neighbours are counted within 1.32 times the cation's usual distance to its three nearest anions, and their means are over the cations. The mean bond length averages each kind of bond's median. The formation energy is from the elements' crystals and molecules, whose runs had their own cutoff and k-meshes, with no correction. The electrons' responses are plain r²SCAN's. The spectrum is of independent electrons on a finer mesh, with the empty bands raised by HSE06's shift. Tauc's line is fitted where α is 30,000 to 200,000 per cm, and no gap is given where it ends well below the cells' lowest transitions. The index is at 633 nm, from ε∞ in a finite field, with that spectrum's dispersion.", "check_against_measurements": {"summary": "Against measurements on dense films and bulk glasses of oxides and oxynitrides, this method's mean error, and its root-mean-square error in a change, were: density 1% low and 5% (45 cases); Young's modulus 18% low and 21% (29 cases); index 1% high and 3% (34 cases); dielectric constant κ 3% low and 37% (76 cases); Tauc gap 13% low and 23% (31 cases, and 1 with no value). Over amorphous materials of all sorts, they were 1% high and 2% for 50 bond lengths, and 1% high and 13% for 53 coordination numbers. No formation energy or thermal conductivity was compared.", "properties": {"density": {"bar": "met", "least_change_taken_as_resolved": "12%"}, "Young's modulus": {"bar": "missed, with an error in a change of 21% (23% among films), against a bar of 11% and 64% for predicting no change", "least_change_taken_as_resolved": "26%"}, "refractive index": {"bar": "missed, with an error in a change of 4.1% among films, against a bar of 3.5% and 19% for predicting no change", "least_change_taken_as_resolved": "7%"}, "dielectric constant κ": {"bar": "missed, with an error in a change of 37% (45% among films), against a bar of 15% and 90% for predicting no change", "least_change_taken_as_resolved": "57%"}, "Tauc gap": {"bar": "missed, with an error in a change of 23%, against a bar of 9% and 39% for predicting no change", "least_change_taken_as_resolved": "26%"}, "mean bond length": {"bar": "missed, with an error in a change of 2.7% among films, against a bar of 2% and 22% for predicting no change", "least_change_taken_as_resolved": "4%"}, "mean coordination number": {"bar": "missed, with an error in a change of 13% (15% among films), against a bar of 10% and 69% for predicting no change", "least_change_taken_as_resolved": "17%"}}}, "density_g_per_cm3": {"mean": 6.407, "standard_error": 0.063, "cells": 6}, "youngs_modulus_gpa": {"mean": 168.633, "standard_error": 6.405, "cells": 6}, "refractive_index": {"mean": 2.046, "standard_error": 0.01, "cells": 4}, "static_dielectric_constant": {"mean": 14.848, "standard_error": 0.499, "cells": 4}, "tauc_gap_ev": {"mean": 4.141, "standard_error": 0.033, "cells": 4}, "mean_coordination": {"mean": 5.087, "standard_error": 0.047, "cells": 6}, "mean_bond_length_angstrom": {"mean": 1.974, "standard_error": 0.005, "cells": 6}, "formation_energy_ev_per_atom": {"mean": -2.881, "standard_error": 0.006, "cells": 6}, "reuss_lower_bound_on_youngs_modulus_gpa": 158.113, "neighbours": {"Al": {"N": {"number": 1.252, "median_distance_angstrom": 1.886}, "O": {"number": 3.175, "median_distance_angstrom": 1.809}}, "Hf": {"N": {"number": 1.939, "median_distance_angstrom": 2.141}, "O": {"number": 4.101, "median_distance_angstrom": 2.12}}, "N": {"Al": {"number": 1.884, "median_distance_angstrom": 1.886}, "Hf": {"number": 2.021, "median_distance_angstrom": 2.141}}, "O": {"Al": {"number": 1.681, "median_distance_angstrom": 1.809}, "Hf": {"number": 1.504, "median_distance_angstrom": 2.12}}}, "spectrum": {"note": "Near and below the gap it includes the defect states that so fast a quench leaves.", "photon_energy_ev": [3.1, 3.6, 4.1, 4.6, 5.1, 5.6, 6.1, 6.6, 7.1], "epsilon_2": [0.0, 0.0, 0.019, 0.179, 0.665, 1.401, 2.177, 2.933, 3.527]}, "notes_on_the_results": {"remarks": ["HSE06's highest filled and lowest empty levels at Γ, which may be a defect's, lie 3.85, 4.45, 4.01, 4.13 eV apart in the cells. It puts the six levels on each side of the gap 0.91 eV further apart, on average, than r²SCAN does.", "Tauc's line is fitted to the cells' mean r²SCAN spectrum of independent electrons, raised by that much, where α is 30,000 to 200,000 cm⁻¹. α first reaches 10,000 cm⁻¹ at 4.50 eV and 100,000 cm⁻¹ at 5.35 eV.", "The cells' own indices are 2.033, 2.040, 2.034, 2.076, and those cells' mean density is 6.471 g/cm³."]}, "run_times": ["melt and quench on the learned potential PET-MAD-S 1.6 (with VASP's single points, to correct its pressure), 6 runs (98 to 103 atoms): 3,254 to 13,029 s each on 4 vCPUs (AMD EPYC, Intel Xeon).", "r²SCAN+rVV10 relaxation in VASP, 6 runs (98 to 103 atoms): 322 to 605 s each on 16 vCPUs (AMD EPYC, Intel Xeon).", "r²SCAN response to a field in VASP, 4 runs (98 to 103 atoms): 940 to 1,638 s each on 16 vCPUs (AMD EPYC).", "r²SCAN+rVV10 force constants in VASP, 4 runs (98 to 103 atoms): 590 to 740 s each on 16 vCPUs (AMD EPYC).", "r²SCAN+rVV10 elastic constants in VASP, 6 runs (98 to 103 atoms): 585 to 1,064 s each on 16 vCPUs (AMD EPYC, Intel Xeon).", "HSE06 levels in VASP, 4 runs (98 to 103 atoms): 189 to 213 s each on 16 vCPUs (AMD EPYC).", "r²SCAN optical spectrum in VASP, 4 runs (98 to 103 atoms): 570 to 863 s each on 16 vCPUs (AMD EPYC)."]}